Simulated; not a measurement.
{"formula": "LaY4Pd5", "space_group": "P4/mmm", "property": "Bader charges", "method": {"name": "r²SCAN, with Bader's analysis of the density", "program": "our DFT code", "known_error": "In our tests on over 100 crystals, our DFT code's and VASP's mean charges of an element differed by 0.01 e in the median, and by about 0.3 e at most, in perchlorates, where our DFT code's match a calculation with all the electrons."}, "notes": ["Sites are numbered by element in the order of the structure's list, and are given only where an element's atoms differ by 0.05 e or more.", "A Bader charge is not an oxidation state: in a salt it's usually smaller, and in an alloy it also counts how the atoms share the space.", "Our own script averages the atoms' charges, and gives any maximum of the density on a bond between two like atoms of a non-metal or metalloid to those atoms.", "Electrons between the atoms, as in an electride, count as an atom's unless the density has a maximum there."], "structure": {"cell": {"a": 3.519, "c": 17.771}, "sites": [["La", "1a", 0, 0, 0], ["Y", "2g", 0, 0, 0.2066], ["Y", "2g", 0, 0, 0.4024], ["Pd", "1d", 0.5, 0.5, 0.5], ["Pd", "2h", 0.5, 0.5, 0.1148], ["Pd", "2h", 0.5, 0.5, 0.3055]], "relaxed_in": "r²SCAN", "starting_structure": "a calculated one from the Alexandria database"}, "values": {"mean_charges_e": {"La": 1.32, "Y": 1.66, "Pd": -1.59}, "charges_of_unlike_sites_e": {"Pd1": -1.65, "Pd2": -1.51, "Pd3": -1.63}, "mean_basin_volumes_Å3": {"La": 22.6, "Y": 15.5, "Pd": 27.1}}, "ground_state": {"method": "r²SCAN", "program": "our DFT code", "energy_above_hull_meV_per_atom": 43, "magnetic_order": "none"}, "run_times": {"this_property": ["Our DFT code, r²SCAN single point with Bader charges (10 atoms, 392 k-points): 38 s on 4 vCPUs (AMD EPYC)."]}}